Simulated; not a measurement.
{"formula": "Mo2Mn3Si", "space_group": "R-3m", "property": "altermagnetism and spin splitting", "method": {"name": "r²SCAN", "program": "dft", "known_error": "Its classing of a given order agreed with a second analysis for all 137 antiferromagnets in our tests, so it is as sure as the calculated order and structure."}, "notes": ["The remaining notes are on the crystal's structure and ground state.", "r²SCAN can give a metal moments that are too large, or that the real one lacks, and can choose the wrong order."], "caution": "The crystal's structure or ground state is in some doubt; see the notes after the results.", "values": {"is_altermagnet": false, "largest_spin_moment_within_a_sphere_μB": 2.58}, "structure": {"cell": {"a": 4.802, "c": 11.868}, "sites": [["Mo", "6c", 0, 0, 0.3755], ["Mn", "9d", 0.5, 0, 0.5], ["Si", "3a", 0, 0, 0]], "relaxed_in": "r²SCAN", "starting_structure": "a calculated one from the Alexandria database"}, "ground_state": {"method": "r²SCAN", "program": "dft", "energy_above_hull_meV_per_atom": 60, "magnetic_order": "antiferromagnetic"}, "notes_on_the_results": {"notes": ["In the calculated order, spins are opposed in 2/3 of the Mn–Mn pairs at 2.40 Å. The real crystal's pattern can be another.", "It isn't an altermagnet, since a translation takes one spin's atoms to the other's, which makes the two spins' bands the same at every k-point. None of the orders that were searched is one.", "The remaining notes are on the crystal's structure and ground state.", "Another structure of this formula, one built by analogy with a form of Mo₂Ni₃Si, in space group P6_3/mmc, lies 6 meV per atom below the crystal.", "In its magnetic order, a distortion strains the crystal by up to 0.5% and shifts atoms by up to 0.06 Å, which is averaged out in the structure that is given."]}}